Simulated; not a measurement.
{"formula": "LaAsO4", "space_group": "I4_1/a", "property": "Seebeck coefficient against doping and temperature", "of": {"carriers": "holes"}, "method": {"name": "Boltzmann equation at a constant relaxation time, on HSE06's bands with spin–orbit coupling, as our own script fitted them to its levels and r²SCAN's", "program": "The DFT code and BoltzTraP2 26.3.1"}, "notes": ["BoltzTraP2 interpolated the bands from 195 k-points that symmetry leaves distinct, and misses further points near the edges by about 2 meV.", "Each mass is that of one parabolic band with as many holes and the same conductivity or Seebeck coefficient.", "The values without an axis are for grains of all orientations side by side.", "While one sign of carrier conducts, the coefficient depends on how the relaxation time changes with energy, and not on its length. The second set of values has scattering in proportion to the density of states, which in doped crystals missed measurements by more, nearly always falling short, and sometimes had the wrong sign.", "Doping only moves the Fermi level in the static crystal's bands, which is crude at 10²¹ per cm³. Phonon drag and polarons are left out, and whether the crystal can be so doped or so heated isn't calculated.", "The remaining notes are on the crystal's structure and ground state.", "A real form can lie above another if it is made at high pressure or temperature. DFT can also misrank two forms, as r²SCAN puts rutile above anatase, and hcp Co above bcc.", "The gap in r²SCAN is typically 20 to 30% too narrow, by our tests."], "caution": "Some of these results are doubtful; see the notes after them.", "values": {"net_doping_per_cm3": [1e+18, 1e+19, 1e+20, 1e+21], "seebeck_coefficient_microvolt_per_K": {"300 K": [794, 596, 399, 213], "600 K": [874, 676, 477, 281], "900 K": [909, 710, 512, 314]}, "seebeck_coefficient_with_scattering_by_density_of_states_microvolt_per_K": {"300 K": [703, 505, 311, 137], "600 K": [833, 634, 437, 249], "900 K": [901, 703, 505, 311]}, "seebeck_coefficient_by_axis_microvolt_per_K": {"a": {"300 K": [803, 604, 407, 218], "600 K": [872, 673, 475, 277], "900 K": [902, 703, 505, 306]}, "c": {"300 K": [777, 579, 382, 200], "600 K": [879, 681, 483, 288], "900 K": [924, 726, 527, 330]}}, "conductivity_over_relaxation_time_1e18_per_ohm_m_s": {"300 K": [0.0047, 0.047, 0.47, 4.7], "600 K": [0.0038, 0.038, 0.38, 3.7], "900 K": [0.0033, 0.033, 0.33, 3.2]}, "conductivity_over_relaxation_time_by_axis_1e18_per_ohm_m_s": {"a": {"300 K": [0.0048, 0.048, 0.48, 4.9], "600 K": [0.004, 0.04, 0.4, 3.9], "900 K": [0.0034, 0.034, 0.34, 3.3]}, "c": {"300 K": [0.0046, 0.046, 0.45, 4.2], "600 K": [0.0035, 0.035, 0.35, 3.4], "900 K": [0.0031, 0.031, 0.31, 3.1]}}, "fermi_level_below_the_valence_band_top_eV": {"300 K": [-0.16, -0.1, -0.04, 0.03], "600 K": [-0.4, -0.28, -0.16, -0.04], "900 K": [-0.65, -0.47, -0.29, -0.11]}, "conductivity_mass_in_electron_masses": {"300 K": [5.9, 5.9, 6.0, 6.1], "600 K": [7.3, 7.3, 7.3, 7.5], "900 K": [8.6, 8.6, 8.6, 8.7]}, "seebeck_mass_in_electron_masses": {"300 K": [10, 10, 10, 11], "600 K": [9.5, 9.5, 9.5, 9.4], "900 K": [8.3, 8.3, 8.3, 8.2]}, "highest_power_factor_over_relaxation_time_1e10_W_per_m_K2_s": {"300 K": 21, "600 K": 30, "900 K": 32}, "doping_at_that_power_factor_per_cm3": {"300 K": 1e+21, "600 K": 1e+21, "900 K": 1e+21}, "seebeck_coefficient_at_that_power_factor_microvolt_per_K": {"300 K": 213, "600 K": 281, "900 K": 314}, "gap_of_these_bands_eV": 6.27}, "structure": {"origin_choice": 2, "cell": {"a": 5.189, "c": 11.881}, "sites": [["La", "4a", 0, 0.25, 0.125], ["As", "4b", 0, 0.25, 0.625], ["O", "16f", 0.129, 0.0061, 0.7014]], "relaxed_in": "r²SCAN", "starting_structure": "a calculated one from the Materials Project"}, "ground_state": {"method": "r²SCAN", "program": "dft", "energy_above_hull_meV_per_atom": 8, "magnetic_order": "none"}, "notes_on_the_results": {"notes": ["The holes are so heavy that they may hop rather than move in bands, which the calculation assumes.", "The bands are r²SCAN's, corrected by a fit to HSE06's own levels at 50 k-points. Near the edges the fit misses a point that is left out of it by about 7 meV, on average.", "The bands have a gap of 6.27 eV, against a gap of 4.94 eV in r²SCAN with spin–orbit coupling. HSE06 places f bands only roughly, so these results would be unreliable if the narrow f bands of La lay near a band edge, which this calculation doesn't tell.", "Within 0.3 eV of their top, the valence bands have maxima at Γ (one valley), at Γ (one valley, 0.02 eV lower), at a point near k = (0.39, 0.27, 1) (4 valleys, 0.13 eV lower), at a point near k = (0.15, 0.15, 1) (4 valleys, 0.27 eV lower) and further off at other points. Here k is in the reciprocal axes of the conventional cell. Valleys with a barrier of under 15 meV between them count as one.", "The highest power factor is sought among the dopings of 10¹⁷ to 10²¹ per cm³ that give the coefficient the carriers' own sign, and leave the Fermi level within 0.5 eV of the gap. At 300, 600 and 900 K it is still rising at one of those limits.", "The remaining notes are on the crystal's structure and ground state.", "The crystal lies 8 meV per atom above another structure of this formula, one from the Materials Project in space group P2_1/c."], "on_the_method": {"known_error": "In our only tests with gaps over 1 eV in r²SCAN, on three oxides and TiCoSb, whose gaps reach 2.2 eV, it fell short of all 14 measured coefficients, typically by a third."}}, "run_times": {"this_property": ["r²SCAN+SOC single point with band energies, 7 runs (12 atoms, 75 k-points): from 8 s (bands at 3 k-points) to 22 s (bands at 76 k-points) on 16 vCPUs (AMD EPYC), summing to 96 s.", "Gaussian-process model of a hybrid's correction to the bands, 4 runs: 1 to 2 s each on 4 vCPUs (Intel Xeon), summing to 7 s.", "HSE06+SOC single point with band energies, 3 runs (12 atoms, 32 k-points, light settings): from 92 s (bands at 12 k-points) to 2.2 min (bands at 18 k-points) on 16 vCPUs (AMD EPYC), summing to 5.7 min.", "BoltzTraP2, band interpolation and Boltzmann transport (12 atoms, 11 bands, 195 irreducible k-points): 6 s on 4 vCPUs (Intel Xeon).", "BoltzTraP2, band interpolation and search for valleys (12 atoms, 11 bands, 195 irreducible k-points): 3 s on 4 vCPUs (Intel Xeon).", "Together these used 2.0 vCPU-hours."]}}